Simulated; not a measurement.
{"formula": "YNi4P2", "space_group": "P4_2/mnm", "property": "plasma frequency and Fermi velocity", "method": {"name": "r²SCAN", "program": "The DFT code and BoltzTraP2 26.3.1", "known_error": "In our tests on 28 metals, its plasma frequencies missed the measured ones by 13% in the median and were mostly too high, most of all in the magnets Fe and FeSn, at 1.7 and 2.6 times the measured."}, "notes": ["BoltzTraP2 interpolated the bands from 1890 irreducible k-points. The sums over the Fermi surface are at 300 K, without spin–orbit coupling. The plasma frequency is Drude's, unscreened. All electrons are taken to have one mean free path λ, which isn't calculated. Correlations that make electrons heavier are left out."], "values": {"plasma_frequency_eV": 2.72, "rms_fermi_velocity_1e5_m_per_s": 2.24, "resistivity_times_mean_free_path_1e-16_ohm_m2": 16.6, "lowest_plasma_frequency_eV": 2.51, "highest_plasma_frequency_eV": 3.09, "resistivity_times_mean_free_path_along_best_axis_1e-16_ohm_m2": 13.2, "resistivity_times_mean_free_path_along_worst_axis_1e-16_ohm_m2": 19.1}, "structure": {"cell": {"a": 7.067, "c": 3.568}, "sites": [["Y", "2a", 0, 0, 0], ["Ni", "8i", 0.1633, 0.584, 0], ["P", "4f", 0.2791, 0.2791, 0]], "relaxed_in": "r²SCAN", "starting_structure": "a calculated one from the Materials Project"}, "ground_state": {"method": "r²SCAN", "program": "dft", "energy_above_hull_meV_per_atom": 9, "magnetic_order": "none"}, "notes_on_the_results": {"notes": ["The plasma frequency is 2.51 eV in the ab plane and 3.09 along c, with a root mean square of 2.72.", "The resistivity times λ is 19.1 × 10⁻¹⁶ Ω m² in the ab plane and 13.2 along c, with a harmonic mean of 16.6."]}, "run_times": {"this_property": ["r²SCAN single point with band energies (14 atoms, 252 k-points, bands at 54 k-points): 19 s on 4 vCPUs (AMD EPYC).", "r²SCAN single point with band energies, 10 runs (14 atoms, 252 k-points): from 12 s (bands at 125 k-points) to 25 s (bands at 630 k-points) on 16 vCPUs (AMD EPYC), summing to 3.0 min.", "BoltzTraP2, band interpolation and Boltzmann transport, 5 runs (14 atoms, 8 bands): from 3 s (54 irreducible k-points) to 37 s (1,890 irreducible k-points) on 4 vCPUs (AMD EPYC), summing to 54 s.", "Together these used 52 vCPU-minutes."]}}